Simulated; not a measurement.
{"property": "XPS core-level shifts at a defect", "host": "4H-SiC", "formula": "SiC", "space_group": "P6_3mc", "defect": "O on a site of C next to an interstitial O", "symbol": "O_C–O_i(0)", "charge": 0, "series": ["Core-level shifts of O in 4H-SiC", "Core-level shifts of the host's atoms around a guest on a site of C next to an interstitial O in 4H-SiC"], "method": "Every value is calculated by DFT, and not measured, in the plane-wave PAW program VASP 6.6.1. The cell has 160 sites, on a lattice from r²SCAN in our DFT code, with one mean-value k-point, a cutoff of 410 eV and the PAW files C, O and Si_GW. The start is the lowest state of this charge in an earlier search of many sites, shapes and spins, in r²SCAN and HSE06. Its relaxation is in the meta-GGA r²SCAN, as a closed shell. That state's bonds, charges and core levels are used to choose at most three atoms, within 5.5 Å of the defect. On that structure, r²SCAN, the screened hybrid HSE06 and the GGA PBEsol give each one's binding energy as the difference of two total energies (ΔSCF), without and with a whole core hole. Its electron leaves the cell, the valence electrons relax, and the atoms and the other core electrons are held. The hole has no spin, and there is no spin–orbit coupling. Such an energy holds a constant of the PAW file, so only its shift is given, from a reference in the same supercell. Our own code aligns each cell with the perfect one by its far atoms' core levels, and takes out the potential of a charged defect's images, as Kumagai and Oba's point charges (Phys. Rev. B 89, 195205) in the crystal's calculated static permittivity. Bader charges are from critic2, with the smooth valence density summed in the whole density's basins, so they can differ from all-electron ones. The warm-ups start from neutral atoms' density, which in a charged cell draws a harmless warning from VASP's mixer (BRMIX).", "definitions": "A positive shift is to a higher binding energy. It's that between two peaks of one sample, with one Fermi level, in the limit of few defects. A defect that moves the Fermi level also moves all the peaks together, which isn't counted. A charged defect's own potential is counted, with no screening by free carriers or by a nearby defect of the other sign. The initial-state part is from the Kohn–Sham core level in the ground state, and the screening part is the rest, which is negative where the electrons screen the hole better than at the reference. The final state is the one that an SCF with a closed shell reached, and there are no satellites, widths or intensities. Few atoms lie beside a dilute defect, so a shift doesn't show that its peak could be seen. A small v is a vacancy.", "lab_check": "This method missed its lab check, whose mark was a mean miss of 25%. On 36 shifts of a host's atom with one or two known bonds changed, r²SCAN's mean miss was 0.63 eV, or 56% of the measured shifts' mean size (59% in HSE06 and 52% in PBEsol). Of the 34 that were measured at 0.3 eV or more, it gave 33 the right sign and 1 almost no shift, but it gave the smaller shift of Si–H in silicon the wrong sign. All are lines of O, C, Si, Ge or As, so no metal's line was checked, and none was measured at a lone defect in a bulk crystal. They are of the same bond at a surface, at an interface or in a film, where its strain, screening and charge differ. Our shift was too large in 13 of the 14 where our defect was charged (mostly O–H), and too small in 15 of the 22 where it was neutral. On 6 shifts between two forms of a guest, mostly in heavily doped or implanted samples, r²SCAN's mean miss was 2.55 eV (89%), with every sign right. Most of that miss is from two shifts in SiO₂ between forms of opposite charge, which it made about 2.5 times too large.", "known_error": "In our tests in r²SCAN, a cell about twice as large moved 35 shifts at 16 charged defects by a mean 0.02 eV (1.5% of their mean size) and at most 0.08, and 12 shifts at 6 neutral ones by a mean 0.04 eV (6%) and at most 0.15, at a deep defect in silicon. A cutoff of 600 eV with harder PAW files for the light elements moved 20 shifts by a mean 0.01 eV (0.7%). Like atoms' core levels in the perfect cells differ by up to 0.04 eV, and mostly by under 0.01, so a shift of under 0.1 eV means little. Searching 61 defects again, with three times the random moves, found a lower state at 7 of their 183 stable charges (4%).", "notes": ["In our tests on a few gas molecules, the frozen core of this PAW file for Si made Si 2p shifts about 10% larger than all-electron ΔSCF's in PySCF with bonds to F or Cl, and about 20% with bonds to O."], "lines": [{"line": "O 1s", "atom": "O1", "which": "the defect's own O", "neighbours_in_r²SCAN": "2 Si at 1.62 Å", "Bader_charge_in_r²SCAN_e": -1.65, "against": "the line of O_C(+2) in the same crystal", "shift_eV": {"r²SCAN": -3.32, "HSE06": -3.35, "PBEsol": -3.11}, "agreement_between_methods": "The three methods agree on the sign. They span 0.24 eV, or 7% of their mean size.", "parts_in_r²SCAN_eV": {"initial_state": -4.27, "screening": 0.95}, "alignment_and_images_included_in_r²SCAN_eV": -0.64, "reference_sites_in_r²SCAN": [{"neighbours": "4 Si at 2.00 to 2.02 Å", "Bader_charge_e": -1.66}], "shift_in_r²SCAN_in_a_cell_of_320_sites_eV": -3.3}, {"line": "O 1s", "atom": "O2", "which": "the defect's own O", "neighbours_in_r²SCAN": "2 Si at 1.62 Å", "Bader_charge_in_r²SCAN_e": -1.65, "against": "the line of O_C(+2) in the same crystal", "shift_eV": {"r²SCAN": -3.28, "HSE06": -3.31, "PBEsol": -3.07}, "agreement_between_methods": "The three methods agree on the sign. They span 0.24 eV, or 7% of their mean size.", "parts_in_r²SCAN_eV": {"initial_state": -4.22, "screening": 0.94}, "alignment_and_images_included_in_r²SCAN_eV": -0.64, "reference_sites_in_r²SCAN": [{"neighbours": "4 Si at 2.00 to 2.02 Å", "Bader_charge_e": -1.66}], "shift_in_r²SCAN_in_a_cell_of_320_sites_eV": -3.27}, {"line": "Si 2p", "atom": "Si6", "which": "the Si whose bonds the defect changes most, or one of several such, which is on or near a site of its own, 1.6 Å from the nearest part of the defect", "neighbours_in_r²SCAN": "1 O at 1.62 Å and 3 C at 1.85 to 1.90 Å", "Bader_charge_in_r²SCAN_e": 2.87, "against": "the line of Si on the same kind of site in the perfect crystal", "shift_eV": {"r²SCAN": 0.48, "HSE06": 0.47, "PBEsol": 0.43}, "shift_from_the_mean_line_of_all_its_sites_eV": {"r²SCAN": 0.46, "HSE06": 0.45, "PBEsol": 0.41}, "agreement_between_methods": "The three methods agree on the sign. They span 0.05 eV, or 11% of their mean size.", "parts_in_r²SCAN_eV": {"initial_state": 0.28, "screening": 0.2}, "alignment_and_images_included_in_r²SCAN_eV": 0.03, "reference_sites_in_r²SCAN": [{"is_this_atom's": true, "share": 0.5, "neighbours": "4 C at 1.88 to 1.89 Å", "Bader_charge_e": 2.74, "shift_from_the_mean_eV": -0.02}, {"share": 0.5, "neighbours": "4 C at 1.89 to 1.90 Å", "Bader_charge_e": 2.73, "shift_from_the_mean_eV": 0.02}], "shift_in_r²SCAN_in_a_cell_of_320_sites_eV": 0.49}], "structure_in_r²SCAN": {"shape": "One O lies between the sites, with 2 Si at 1.62 Å. One O lies between the sites, with 2 Si at 1.62 Å. A 4-fold site of C is empty, 1.04 Å from the O and 1.08 Å from the O. Those two atoms are 2.13 Å apart. The empty site of C is of kind 2 of 2, which has 4 Si at 1.89 Å in the perfect crystal.", "largest_force_eV_per_Å": 0.03, "triplet_above_the_closed_shell_at_this_structure_and_k_point_eV": 3.02, "nearest_and_most_shifted_atoms": {"columns": "atom, x, y and z (Å from the defect's middle), Bader charge (e), and initial-state shift (eV; C 1s, O 1s and Si 2p) from its own site in the perfect crystal, or for one of the defect's own atoms from its reference", "rows": ["O1 0.745 -0.413 -0.626 -1.65 -4.27", "O2 -0.748 0.419 0.641 -1.65 -4.22", "Si3 -1.730 -0.859 0.748 +2.85 +0.26", "Si4 1.722 -0.992 0.525 +2.86 +0.25", "Si5 -0.120 1.907 0.745 +2.85 +0.27", "Si6 0.139 -0.082 -2.090 +2.87 +0.28", "C7 -1.605 -0.938 2.601 -2.74 -0.26", "C8 0.007 1.848 2.599 -2.74 -0.25", "C9 1.608 0.910 -2.628 -2.74 -0.26", "C10 -1.586 2.745 -0.010 -2.74 -0.26", "C11 3.197 -0.011 -0.015 -2.74 -0.24", "C12 1.594 -2.754 -0.020 -2.75 -0.26", "C13 -3.190 -0.005 -0.011 -2.74 -0.23", "C14 0.013 -1.849 -2.624 -2.74 -0.25", "Si15 -0.029 0.012 3.099 +2.72 +0.21", "Si16 -3.098 1.784 0.620 +2.73 +0.03", "C17 1.489 2.585 -0.010 -2.70 +0.35", "C18 -1.477 0.846 -2.466 -2.70 +0.36", "C19 -1.507 -2.585 -0.009 -2.71 +0.35", "C20 1.512 -0.874 2.424 -2.70 +0.33"]}, "references": {"O_C(+2)": "One O lies on a 4-fold site of C, with 4 Si at 2.00 to 2.02 Å. The site of C that holds O is of kind 1 of 2, which has 4 Si at 1.88 to 1.90 Å in the perfect crystal."}, "primitive_cell_Å": ["3.0779 0.0000 0.0000", "-1.5390 2.6655 0.0000", "0.0000 0.0000 10.0772"], "supercell_matrix": [[0, 4, 0], [2, -1, -1], [-5, -2, 0]], "nearest_image_Å": 12.3}, "run_times": ["r²SCAN relaxation in VASP, with core levels and a triplet's single point, 2 runs (160 to 161 atoms): 306 to 726 s each on 16 vCPUs (AMD EPYC, Intel Xeon).", "r²SCAN relaxation of the perfect cell in VASP, with core levels and Bader charges (160 atoms): 369 s on 16 vCPUs (AMD EPYC).", "r²SCAN single point in VASP, and its Bader charges in critic2, 3 runs (160 to 161 atoms): 211 to 310 s each on 16 vCPUs (AMD EPYC, Intel Xeon).", "r²SCAN single points without a core hole and with each, in VASP, from a semilocal warm-up, 4 runs (160 to 161 atoms): 379 to 1,642 s each on 16 vCPUs (AMD EPYC).", "HSE06 single point without a core hole, in VASP, from a semilocal warm-up, 3 runs (160 to 161 atoms): 651 to 736 s each on 16 vCPUs (AMD EPYC).", "HSE06 single point with a core hole, in VASP, from a semilocal warm-up, 8 runs (160 to 161 atoms): 397 to 757 s each on 16 vCPUs (AMD EPYC).", "PBEsol single points without a core hole and with each, in VASP, from a semilocal warm-up, 4 runs (160 to 161 atoms): 113 to 479 s each on 16 vCPUs (AMD EPYC, Intel Xeon).", "PBEsol single point without a core hole, in VASP, from a semilocal warm-up (160 atoms): 72 s on 16 vCPUs (AMD EPYC).", "r²SCAN relaxation in VASP, with core levels and a triplet's single point, 2 runs (320 to 321 atoms): 1,252 to 1,596 s each on 32 vCPUs (AMD EPYC, Intel Xeon).", "r²SCAN relaxation of the perfect cell in VASP, with core levels (320 atoms): 300 s on 32 vCPUs (Intel Xeon).", "r²SCAN single points without a core hole and with each, in VASP, from a semilocal warm-up, 4 runs (320 to 321 atoms): 697 to 1,631 s each on 32 vCPUs (AMD EPYC)."]}